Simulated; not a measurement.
{"formula": "Li3Sc3TcO8", "space_group": "R-3m", "property": "refractive index and optical absorption", "method": {"name": "r²SCAN by independent particles, moved to HSE06's gap, without excitons, local fields, phonons or spin–orbit coupling", "program": "dft", "known_error": "We have no test on magnets, and in our tests on 54 other crystals with direct gaps over 1.2 eV, it missed the refractive index measured below the gap by 3% on average."}, "notes": ["In a magnet one shift for all transitions is crude, and those within an ion's own shell, which colour many such crystals, are missing.", "The onsets share the error of HSE06's gap. In our one test on a magnet of a 4d or 5d metal HSE06's gap was about 2 eV wider than the measured one, and in 44 magnetic insulators of 3d metals it missed by 0.7 eV on average.", "The remaining notes are on the crystal's structure and ground state.", "r²SCAN can choose the wrong magnetic order, or give one to a crystal that really has none."], "caution": "Some of these results are doubtful; see the notes after them.", "values": {"refractive_index_at_long_wavelengths": 1.99, "electronic_permittivity": 3.94, "refractive_index_at_589_nm": 2.03, "refractive_index_at_589_nm_by_polarisation": {"across c": 2.09, "along c": 1.9}, "birefringence_at_long_wavelengths": 0.172, "birefringence_at_589_nm": 0.192, "abbe_number": 30, "onset_of_direct_absorption_at_1_per_μm_eV": 3.68, "onset_above_band_gap_eV": 0.39, "onset_of_direct_absorption_at_10_per_μm_eV": 3.79, "direct_absorption_at_589_nm_per_μm": 0, "efficiency_of_an_ideal_solar_cell_0.5_μm_thick_by_direct_absorption_percent": 0.6}, "structure": {"cell": {"a": 6.189, "c": 14.606}, "sites": [["Li", "9d", 0.5, 0, 0.5], ["Sc", "9e", 0.5, 0, 0], ["Tc", "3a", 0, 0, 0], ["O", "6c", 0, 0, 0.258], ["O", "18h", 0.1594, 0.8406, 0.0744]], "relaxed_in": "r²SCAN", "starting_structure": "a calculated one from the Alexandria database"}, "ground_state": {"method": "r²SCAN", "program": "dft", "energy_above_hull_meV_per_atom": 76, "magnetic_order": "antiferromagnetic"}, "notes_on_the_results": {"notes": ["Every transition is moved up by 1.37 eV, which makes the least direct gap 3.52 eV, as in HSE06. The band gap in HSE06 is 3.29 eV, and without phonons nothing is absorbed between the two.", "The transition across r²SCAN's least direct gap is forbidden or nearly so: its Kane energy 2|p|²/m is under 0.01 eV. The first transition at that point whose mean Kane energy is 1 eV or more lies 2.62 eV higher.", "Some polarisation reaches 1 per μm at 3.65 eV, and at 3.74 eV all of them do, a spread of 0.09 eV. By axis, it is first reached at 3.67 eV across c and 3.74 eV along c.", "Up to 11 eV, the mean ε₂, smoothed by 0.1 eV, has 5 peaks, of which the lowest in energy and the most prominent are 1.1 at 3.8 eV, 5.1 at 7.5 eV, 5.5 at 8.2 eV and 7.0 at 10.8 eV.", "The order of its spins splits polarisations that the given structure makes alike, so the spread of the onsets is unsure, and the birefringence may owe something to that order.", "The remaining notes are on the crystal's structure and ground state.", "Without a U, the gap in r²SCAN of a compound with moments on an open d shell can be several times too narrow."]}, "run_times": {"this_property": ["HSE06 single point with band energies (30 atoms, 24 k-points, bands at 6 k-points, spin-polarised): 2.2 min on 16 vCPUs (Intel Xeon).", "r²SCAN single point with independent-particle optics (30 atoms, 108 k-points, 222 bands, k·p interpolation between the k-points, spin-polarised): 2.3 min on 16 vCPUs (Intel Xeon).", "r²SCAN single point with independent-particle optics (30 atoms, 108 k-points, 1 k-point for the optics, 80 empty bands, spin-polarised): 68 s on 16 vCPUs (Intel Xeon).", "Together these used 90 vCPU-minutes."]}}